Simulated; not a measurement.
{"formula": "Co3MnTe4", "space_group": "P-43m", "property": "lattice thermal conductivity", "of": {"temperature_K": 300}, "method": {"name": "the phonons' Boltzmann equation with three-phonon, four-phonon and isotope scattering but none by electrons or spins, and wave-like tunnelling between branches, on forces from r²SCAN", "program": "The DFT code, phono3py 4.13 and FourPhonon 1.3, with our own scripts for the force constants", "known_error": "In our test on six metals, against the lattice's part in published calculations that have the electrons' scattering, three came within 15% and three were about 2 to 4 times too high, and four carbides and nitrides that we checked for their high values were 4 to 9 times too high."}, "notes": ["The crystal is taken as perfectly ordered, and any mixing of its elements on one kind of site, as in a solid solution, would usually lower the conductivity, and greatly if their masses differ widely.", "The conductivity is a mean over directions, for the perfect lattice as it is at 0 K, whether or not that survives to this temperature.", "The force constants were fitted to the forces in 40 randomly displaced supercells, without the long-range forces of Born charges, which need a gap.", "In r²SCAN the crystal has no gap, or one of under 0.1 eV. Heat that electrons carry, which is most of a good metal's, is left out, and so is their scattering of phonons. In our test, InAs, InSb and black phosphorus, whose calculated gaps are under 0.1 eV, came within 13% of their measured conductivities. Cu, TiC and θ-TaN came within 15% of the lattice's part in published calculations that have that scattering, but W was 4 times as high. Al was about 2 to 3.5 times as high as published even without it. TiN, HfN, TaC and NbC, which were checked for their high values, were 4 to 9 times as high as published lattice parts.", "The strongest bonds set the cubic forces' share, which says little of a loosely held atom.", "The carriers' medians are weighted by the heat that each mode carries, and that of the free path needn't be the product of the other two. These medians follow whichever modes still carry the heat, so more scattering can raise them.", "Branches are counted from the lowest at each wavevector.", "The phonons' mesh has 1,331 wavevectors, and a listed mode's share of the heat is that of all its equivalent wavevectors together. The modes nearest Γ also stand for the longer waves that the mesh misses, so their shares, and those of the lowest frequencies, depend on the mesh.", "Tunnelling between branches is in the conductivity, and is left out of the shares of the heat and of the medians.", "The grains' walls are taken to scatter every phonon.", "The heat capacity and the diffusivity too are the vibrations' alone.", "The supercells' electrons are smeared by 0.2 eV, which weakens any anomaly that comes from the Fermi surface.", "Wavevectors q are in the reciprocal axes of the conventional cell.", "The values leave out spin–orbit coupling.", "The remaining notes are on the crystal's structure and ground state.", "r²SCAN can give a metal moments that are too large, or that the real one lacks, and can choose the wrong order.", "r²SCAN puts the magnetic metals Cr, Fe and Co too low in energy beside many of their compounds, so this crystal's energy above the hull may be too high."], "caution": "Some of these results are doubtful; see the notes after them.", "values": {"conductivity_W_per_m_K": 3.9, "isotopically_pure_conductivity_W_per_m_K": 4.0, "conductivity_in_100_nm_grains_W_per_m_K": 2.4, "frequency_below_which_heat_is_carried_in_100_nm_grains_cm-1": {"50%": 39, "90%": 83}, "percent_of_heat_by_the_lowest_three_branches_in_100_nm_grains": 76, "lattice_thermal_diffusivity_mm2_per_s": 2.6, "isochoric_heat_capacity_MJ_per_m3_K": 1.52, "heat_carriers": {"median_free_path_nm": 56, "median_speed_km_per_s": 1.5, "median_lifetime_ps": 35, "percent_of_heat_capacity_that_carries_half_the_heat": 1.7}, "frequency_below_which_heat_is_carried_cm-1": {"50%": 34, "90%": 67}, "percent_of_heat_by_frequency_cm-1": {"0 to 10": 6, "10 to 20": 15, "20 to 30": 21, "30 to 40": 23, "40 to 50": 17, "50 to 60": 5, "60 to 70": 3, "70 to 80": 2, "80 to 90": 2, "90 to 100": 1, "over 100": 4}, "percent_of_heat_by_branch": {"1": 25, "2": 32, "3": 27, "4": 2, "5": 1, "6": 2, "7 to 24": 10}, "modes_that_carry_the_most_heat": [{"branch": 3, "at": "q = (1/11, 1/11, 0)", "equivalent_wavevectors": 12, "frequency_cm-1": 21, "speed_km_per_s": 2.7, "lifetime_ps": 68, "percent_of_heat": 3.6}, {"branch": 3, "at": "q = (1/11, 0, 0)", "equivalent_wavevectors": 6, "frequency_cm-1": 14, "speed_km_per_s": 2.6, "lifetime_ps": 110, "percent_of_heat": 3.3}, {"branch": 1, "at": "q = (1/11, 0, 0)", "equivalent_wavevectors": 6, "frequency_cm-1": 10, "speed_km_per_s": 1.9, "lifetime_ps": 230, "percent_of_heat": 3.2}, {"branch": 2, "at": "q = (1/11, 0, 0)", "equivalent_wavevectors": 6, "frequency_cm-1": 10, "speed_km_per_s": 1.9, "lifetime_ps": 230, "percent_of_heat": 3.2}, {"branch": 2, "at": "q = (1/11, 1/11, 0)", "equivalent_wavevectors": 12, "frequency_cm-1": 14, "speed_km_per_s": 1.9, "lifetime_ps": 110, "percent_of_heat": 2.9}, {"branch": 3, "at": "q = (2/11, 1/11, 0)", "equivalent_wavevectors": 24, "frequency_cm-1": 31, "speed_km_per_s": 2.4, "lifetime_ps": 40, "percent_of_heat": 2.7}, {"branch": 3, "at": "q = (2/11, 1/11, 1/11)", "equivalent_wavevectors": 24, "frequency_cm-1": 35, "speed_km_per_s": 2.5, "lifetime_ps": 37, "percent_of_heat": 2.5}, {"branch": 2, "at": "q = (2/11, 1/11, 0)", "equivalent_wavevectors": 24, "frequency_cm-1": 21, "speed_km_per_s": 1.8, "lifetime_ps": 59, "percent_of_heat": 2.2}], "heat_capacity_weighted_anharmonic_linewidth_percent_of_frequency": 1.1, "cubic_forces_at_classical_thermal_displacements_percent_of_harmonic": 22, "four_phonon_percent_of_heat_carrying_phonons_scattering": 15, "tunnelling_percent_of_conductivity": 1}, "structure": {"cell": {"a": 5.941}, "sites": [["Co", "3c", 0, 0.5, 0.5], ["Mn", "1b", 0.5, 0.5, 0.5], ["Te", "4e", 0.2405, 0.2405, 0.2405]], "relaxed_in": "r²SCAN", "starting_structure": "a guess, made by putting other elements into a known structure and scaling its cell"}, "ground_state": {"method": "r²SCAN", "program": "dft", "energy_above_hull_meV_per_atom": 125, "magnetic_order": "antiferromagnetic"}, "notes_on_the_results": {"notes": ["The forces are those of the antiferromagnetic state that was calculated, at 0 K. Its spins then have less symmetry than the crystal, so the fit averages the force constants over their domains, and misses the harmonic forces by 6.2%. Heat that the spins carry is left out, and so is their scattering of phonons. That scattering would lower the lattice's part, above all where the spins are disordered.", "The conductivity would be 19% higher without four-phonon scattering, and 1% lower in the relaxation-time approximation.", "Our own correction for the longest sound waves, which phono3py's mesh samples poorly, gives 9% of the conductivity.", "By the fitted force constants, the lowest optical mode at Γ is 65 cm⁻¹, with 70% of its kinetic energy on Te and 30% on Co; and the lowest mode of the waves that double the cell, at R, is 38 cm⁻¹, with 71% of its kinetic energy on Te and 29% on Co. Under 40 cm⁻¹ the fit can be off by tens of cm⁻¹, and can hide a weak instability. A mode can be low because its atoms are heavy, so these shares needn't show which atom is held most loosely.", "A separate calculation of its harmonic spectrum, by frozen waves, found no imaginary mode at its own wavevectors.", "The remaining notes are on the crystal's structure and ground state.", "Started from a learned potential's guess instead, DFT relaxes the crystal into another form, with space group Cm and 25.76 Å³ per atom, which is 6 meV per atom lower, and which the energy above the hull doesn't count.", "In its magnetic order, a distortion strains the crystal by up to 2.2% and shifts atoms by up to 0.08 Å, which is averaged out in the structure that is given.", "The ground state's bands, in r²SCAN, touch or overlap only slightly, and that functional can close a real gap."]}, "run_times": {"this_property": ["Drawing of randomly displaced supercells: 1 s on 4 vCPUs (AMD EPYC).", "r²SCAN single point, 44 runs (spin-polarised): from 66 s (48 atoms, 12 k-points) to 15 min (80 atoms, 36 k-points) on 16 vCPUs, summing to 2.5 h.", "phono3py and FourPhonon, phonon Boltzmann transport with three-phonon scattering and randomly sampled four-phonon processes, after a fit of force constants to given forces (8 atoms, 1,331 three-phonon q-points): 55 s on 16 vCPUs (Intel Xeon).", "Together these used 41 vCPU-hours."]}}